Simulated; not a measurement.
{"formula": "Ni9CuSi2", "space_group": "P4/mmm", "property": "relaxed structure and formation energy", "method": {"name": "r²SCAN", "program": "dft", "known_error": "On magnetic metals in our tests, it missed measured formation enthalpies by 0.08 eV per atom and volumes by 2% on average. Its competing phases and elements may have used any of our builds. Put on one zero, their energies agreed within 0.13 meV per atom in nine of ten, but about one magnetic run in fifty ended in another state."}, "notes": ["A learned potential took the relaxation's first steps, and DFT finished it. No distortion of lower symmetry was looked for, except any that an order of spins or orbitals brings, so the crystal may be unstable against one.", "The hull is built from a list of measured and predicted phases of these elements, in the same method. Most of those were relaxed by a learned potential and then loosely by DFT, which in a few left the potential's cell as it was.", "In our tests the cohesive energies of 22 transition metals missed by 0.4 eV per atom on average, and a compound carries its elements' errors in proportion.", "The states at the Fermi level are averaged over about 0.1 eV.", "A label such as Ni1 counts that element's sites, in the structure's order.", "The formation energy is relative to ferromagnetic fcc Ni, fcc Cu and diamond Si.", "Our list of phases has no other structure of this formula, so none was compared.", "r²SCAN can give a metal moments that are too large, or that the real one lacks, and can choose the wrong order."], "structure": {"cell": {"a": 3.483, "c": 10.407}, "sites": [["Ni", "1a", 0, 0, 0], ["Ni", "2e", 0, 0.5, 0.5], ["Ni", "2g", 0, 0, 0.336], ["Ni", "4i", 0, 0.5, 0.1705], ["Cu", "1c", 0.5, 0.5, 0], ["Si", "2h", 0.5, 0.5, 0.3306]], "relaxed_in": "r²SCAN", "before_relaxation": {"source": "a calculated one from the Alexandria database", "space_group": "P4/mmm", "cell": {"a": 3.521, "c": 10.532}, "sites": [["Ni", "1a", 0, 0, 0], ["Ni", "2e", 0, 0.5, 0.5], ["Ni", "2g", 0, 0, 0.3362], ["Ni", "4i", 0, 0.5, 0.1713], ["Cu", "1c", 0.5, 0.5, 0], ["Si", "2h", 0.5, 0.5, 0.3312]]}}, "values": {"formation_energy_eV_per_atom": -0.258, "energy_above_hull_meV_per_atom": 34, "cohesive_energy_eV_per_atom": 4.85, "band_gap_eV": 0.0, "states_at_fermi_level_per_eV_per_atom": 0.77, "unenhanced_sommerfeld_coefficient_mJ_per_K2_per_mol_of_atoms": 1.81, "density_g_per_cm3": 8.52, "volume_Å3_per_atom": 10.52, "magnetic_order": "ferromagnetic", "kind_of_order_is_decided_in_this_method": true, "net_moment_μB_per_formula_unit": 2.9, "dimensions_of_bonding": 3, "is_polar": false, "nearest_neighbours_Å": {"Ni–Si": 2.41, "Ni–Ni": 2.44, "Ni–Cu": 2.46}, "neighbours": {"Ni1": "4 Cu at 2.46 Å and 8 Ni at 2.49 Å [cuboctahedron]", "Ni2": "8 Ni (4 at 2.44 and 4 at 2.46 Å) and 4 Si at 2.48 Å [cuboctahedron]", "Ni3": "8 Ni (4 at 2.44 and 4 at 2.45 Å) and 4 Si at 2.46 Å [cuboctahedron]", "Ni4": "2 Si at 2.41 Å, 8 Ni (2 at 2.45, 4 at 2.46 and 2 at 2.49 Å) and 2 Cu at 2.49 Å [cuboctahedron]", "Cu": "12 Ni (4 at 2.46 and 8 at 2.49 Å) [cuboctahedron]", "Si": "12 Ni (4 at 2.41, 4 at 2.46 and 4 at 2.48 Å) [cuboctahedron]"}, "shortest_distances_of_other_pairs_Å": {"Cu–Si": 3.44, "Cu–Cu": 3.48, "Si–Si": 3.48}, "lowest_mixture_of_other_formulas": [{"formula": "Ni3Si", "space_group": "Pm-3m", "share_of_atoms": 0.667, "formation_energy_eV_per_atom": -0.437, "structure_is_from": "the Materials Project"}, {"formula": "Ni", "share_of_atoms": 0.25}, {"formula": "Cu", "share_of_atoms": 0.083}], "energy_above_that_mixture_meV_per_atom": 34}, "notes_on_the_results": {"notes": ["The relaxed crystal is itself among the listed phases, one from Alexandria."]}, "run_times": {"relaxation_and_ground_state": ["The learned potential PET-OMat, first guess at the structure, which DFT may not use (12 atoms): 11 s on 4 vCPUs (AMD EPYC).", "r²SCAN single point, 10 runs (12 atoms): from 10 s (256 k-points, light settings) to 35 s (256 k-points, spin-polarised, light settings) on 4 vCPUs, summing to 3.9 min.", "r²SCAN single point, 15 runs (spin-polarised): from 12 s to 64 s (both of those: 24 atoms, 128 k-points, light settings) on 16 vCPUs (AMD EPYC), summing to 8.7 min.", "r²SCAN relaxation (12 atoms, 288 k-points, spin-polarised, 5 steps): 15 s on 16 vCPUs (AMD EPYC).", "r²SCAN single point, 4 runs (24 atoms, 128 k-points, spin-polarised, light settings): 74 s to 6.3 min each on 16 vCPUs (AMD EPYC), summing to 11 min.", "r²SCAN single point with band energies (12 atoms, 784 k-points, bands at 164 k-points, spin-polarised): 25 s on 16 vCPUs (AMD EPYC).", "Together these used 5.7 vCPU-hours."]}}